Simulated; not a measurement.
{"formula": "NOCl", "space_group": "P2_1/c", "property": "spin–orbit splittings at the band edges", "method": {"name": "r²SCAN with spin–orbit coupling", "program": "dft", "known_error": "In our tests on 11 semiconductors with no atom heavier than tellurium, r²SCAN's split-off energies were typically 5% under the measured ones (in Carrier and Wei, arXiv:cond-mat/0403409), while its gaps are usually too narrow, and its spin splittings have had only one test against measurement (Sakano et al., arXiv:1205.3005)."}, "notes": ["The bands, and so the gap, were made self-consistent with spin–orbit coupling, with no atom moved.", "The crystal has an inversion, which with time reversal keeps every level twofold, so no band's spins are split.", "Coordinates of k are in the reciprocal axes of the conventional cell."], "caution": "The crystal's structure or ground state is in some doubt; see the notes after the results.", "structure": {"cell": {"a": 6.462, "b": 6.115, "c": 7.565, "beta": 132.81}, "sites": [["N", "4e", 0.2489, 0.1911, 0.3869], ["Cl", "4e", 0.3064, 0.6406, 0.7254], ["O", "4e", 0.2412, 0.1578, 0.8024]], "relaxed_in": "r²SCAN+rVV10", "starting_structure": "a calculated one from the Materials Project"}, "values": {"r²SCAN_gap_without_the_coupling_eV": 1.83, "r²SCAN_gap_with_the_coupling_eV": 1.83, "valence_top_at": "near k = (0.33, 0, −0.21)", "conduction_bottom_at": "near k = (0.12, 0, 0)", "valence_spin_splitting_meV": 0, "valence_spin_splitting_coefficient_α_eV_Å": 0, "conduction_spin_splitting_meV": 0, "conduction_spin_splitting_coefficient_α_eV_Å": 0}, "ground_state": {"method": "r²SCAN+rVV10", "program": "dft", "energy_above_hull_meV_per_atom": 121, "magnetic_order": "none"}, "notes_on_the_results": {"notes": ["Without the coupling, neither edge is a threefold level that lies clear of the other bands, so no split-off energy is given.", "The remaining notes are on the crystal's structure and ground state.", "The crystal's relaxation moved far from the starting structure.", "Started from a learned potential's guess instead, DFT relaxes the crystal into another form, with space group P2_1/m and 17.08 Å³ per atom, which is 27 meV per atom lower.", "Another structure of this formula, one from the Materials Project in space group P2_1/m, lies 26 meV per atom below the crystal.", "In our tests on crystals of molecules, so narrow a gap in r²SCAN+rVV10 was typically 25 to 40% narrower than HSE06's, which may itself be too narrow."]}, "run_times": {"this_property": ["r²SCAN single point, 2 runs (12 atoms): 9 s (40 k-points) and 16 s (180 k-points) on 4 vCPUs (AMD EPYC).", "r²SCAN single point with band energies (12 atoms, 40 k-points, bands at 103 k-points): 7 s on 16 vCPUs (AMD EPYC).", "r²SCAN single point with band energies (12 atoms, 40 k-points, bands at 34 k-points): 11 s on 4 vCPUs (AMD EPYC).", "r²SCAN+SOC single point with band energies (12 atoms, 40 k-points, with a search for the band edges over many further k-points): 6 s on 16 vCPUs (AMD EPYC).", "Together these used 5.9 vCPU-minutes."]}}